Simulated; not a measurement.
{"material": "amorphous Hf₀.₉Mg₀.₁O₁.₆₃N₀.₁₈ on 4H-SiC", "family": "amorphous insulators on GaN and silicon carbide", "design": {"channel": "4H-SiC", "host": "Hf", "guest": "Mg", "share": 0.1, "nitrogen": 0.1}, "what": "one cell of amorphous Hf₀.₉Mg₀.₁O₁.₆₃N₀.₁₈", "formula": "Hf33Mg4N6O61", "method": "Quenched from the melt with the learned potential PET-MAD, which also gave the vibrations, and relaxed with its cell in r²SCAN (our DFT code). The gap with vibrations is from one snapshot, so its difference from the gap at rest is noisy. A gap is at Γ. It passes over one filled level for every 20 anions, and up to as many empty ones that are spread over fewer than ten atoms. The optical permittivity is from r²SCAN in VASP.", "check_against_measurements": {"summary": "Barriers for holes were compared with 18 photoemission values from three groups, mostly of simple oxides on GaN. A change of insulator within one group's values was 0.63 eV off, against 1.03 eV for predicting no change, but among the metal oxides alone it was hardly better than predicting no change. Barriers for electrons failed the same check (1.6 eV off, no better than no change), and oxynitrides, the interface's own dipole and the other properties are unchecked.", "properties": {"barrier for holes": {"bar": "missed, with an error in a change of 0.63 eV, where 0.5 was allowed and predicting no change gives 1.03", "least_change_taken_as_resolved": "0.65 eV"}}, "failed": {"barrier for electrons": "an error in a change of 1.63 eV, against a bar of 0.50 and 1.60 for predicting no change"}}, "known_limit": "Against 12 measured cases on GaN and SiC, ten of this method's conduction edges were within about 0.8 eV, as often high as low. MgO's was about 3 eV too low, and that of an oxide of Al and Ti 1.5 eV too high. So a change in the barrier for electrons between insulators was no better than predicting none.", "caveats": ["By our own rule, a cell is partly crystallised if its cations' strongest Bragg peak is over half a perfect crystal's. Glassy ones have 0.15 to 0.4 of it, and some lie between.", "The hybrid's gaps of these glasses can miss those of real films by about 2 eV either way. Silica's is 9.9 eV against a measured 8.9 (Afanas'ev and Stesmans, 2000), and MgO's barriers on GaN are 2.3 eV for holes and 0.1 for electrons, against a measured 1.2 and 2.8 (Supardan and colleagues, 2019)."], "quench_ps": 14.1, "partly_crystallised": false, "density_g_cm3": 8.185, "optical_permittivity_zz": 4.115, "gap_ev": {"r2scan": 4.015, "hse06": 4.881, "dielectric_dependent_pbe0": 5.558, "dielectric_dependent_pbe0_with_vibrations": 5.394}, "cations": {"Hf": {"anions_around": 5.879, "median_bond_angstrom": 2.09}, "Mg": {"anions_around": 4.5, "median_bond_angstrom": 2.037}}, "largest_force_left_ev_angstrom": 0.019, "structure_from_learned_potential": {"lattice_angstrom": [[11.283, 0.0, 0.0], [0.0, 11.283, 0.0], [0.0, 0.0, 11.283]], "sites_fractional": [["O", 0.4026, 0.3022, 0.9834], ["Hf", 0.1905, 0.6149, 0.1282], ["Hf", 0.2037, 0.1228, 0.9058], ["O", 0.9741, 0.9987, 0.5477], ["Hf", 0.2798, 0.9798, 0.3967], ["O", 0.7627, 0.4459, 0.589], ["O", 0.1442, 0.2931, 0.8387], ["Hf", 0.7321, 0.4657, 0.097], ["O", 0.8281, 0.1629, 0.9086], ["O", 0.6607, 0.6316, 0.3965], ["Hf", 0.3212, 0.1379, 0.6324], ["O", 0.7899, 0.2763, 0.3911], ["N", 0.7394, 0.278, 0.1306], ["O", 0.6158, 0.6992, 0.6613], ["Mg", 0.324, 0.3714, 0.1285], ["Hf", 0.1147, 0.8277, 0.8965], ["O", 0.1222, 0.0153, 0.2986], ["O", 0.2373, 0.3072, 0.6081], ["Hf", 0.7533, 0.1518, 0.2616], ["O", 0.6033, 0.3953, 0.9926], ["O", 0.4805, 0.9025, 0.0293], ["Hf", 0.5633, 0.2296, 0.0638], ["O", 0.5864, 0.1096, 0.3809], ["O", 0.4566, 0.2685, 0.208], ["O", 0.9277, 0.134, 0.1859], ["O", 0.3591, 0.5427, 0.1807], ["O", 0.6851, 0.8927, 0.5516], ["O", 0.6143, 0.289, 0.785], ["O", 0.4513, 0.793, 0.8287], ["O", 0.6218, 0.0754, 0.1581], ["Hf", 0.0697, 0.28, 0.6784], ["Hf", 0.907, 0.6435, 0.9572], ["Hf", 0.5699, 0.7321, 0.9717], ["O", 0.2713, 0.9397, 0.9064], ["O", 0.5772, 0.1056, 0.9303], ["O", 0.8989, 0.5345, 0.444], ["O", 0.8577, 0.7412, 0.5814], ["Hf", 0.1566, 0.4708, 0.8659], ["O", 0.2502, 0.0899, 0.0822], ["Hf", 0.9132, 0.5646, 0.6241], ["O", 0.3765, 0.9403, 0.2545], ["O", 0.8866, 0.4341, 0.9938], ["O", 0.3949, 0.6963, 0.38], ["O", 0.3273, 0.6343, 0.6161], ["O", 0.0601, 0.0119, 0.9005], ["Hf", 0.188, 0.3153, 0.42], ["Hf", 0.897, 0.2552, 0.0311], ["O", 0.9545, 0.8075, 0.9673], ["Mg", 0.9605, 0.9563, 0.3067], ["Hf", 0.8739, 0.1576, 0.512], ["Hf", 0.5676, 0.027, 0.5501], ["O", 0.0718, 0.6416, 0.5492], ["Hf", 0.5433, 0.9228, 0.1997], ["Hf", 0.2455, 0.6529, 0.4593], ["N", 0.0604, 0.8458, 0.7218], ["Hf", 0.9867, 0.0113, 0.7369], ["O", 0.0887, 0.6346, 0.891], ["O", 0.8491, 0.646, 0.7811], ["Hf", 0.7457, 0.8026, 0.7209], ["Mg", 0.3285, 0.4552, 0.6207], ["N", 0.2961, 0.1726, 0.4108], ["N", 0.3599, 0.1274, 0.8037], ["O", 0.6146, 0.4778, 0.2358], ["O", 0.0284, 0.4543, 0.713], ["Hf", 0.7373, 0.4625, 0.3861], ["Hf", 0.7017, 0.1216, 0.7959], ["O", 0.8383, 0.506, 0.2398], ["O", 0.4982, 0.4579, 0.6757], ["Hf", 0.749, 0.7825, 0.4254], ["O", 0.3155, 0.4797, 0.8013], ["O", 0.9193, 0.1876, 0.6889], ["Hf", 0.6212, 0.3398, 0.6132], ["Hf", 0.4984, 0.6102, 0.27], ["O", 0.5157, 0.5807, 0.8869], ["Hf", 0.4707, 0.2394, 0.3817], ["Hf", 0.466, 0.6519, 0.7238], ["Hf", 0.4832, 0.4016, 0.861], ["O", 0.544, 0.7345, 0.1555], ["O", 0.2158, 0.7725, 0.0607], ["O", 0.0069, 0.6232, 0.1217], ["O", 0.5704, 0.3791, 0.4405], ["Hf", 0.028, 0.8193, 0.5473], ["O", 0.188, 0.8337, 0.4596], ["O", 0.6688, 0.8759, 0.3044], ["Hf", 0.4516, 0.9811, 0.8599], ["O", 0.8344, 0.0459, 0.3808], ["N", 0.9214, 0.7884, 0.3552], ["O", 0.0713, 0.2182, 0.0263], ["O", 0.4821, 0.2119, 0.5757], ["Hf", 0.9662, 0.6245, 0.2996], ["O", 0.5757, 0.0012, 0.729], ["O", 0.686, 0.8203, 0.8869], ["O", 0.7083, 0.1631, 0.6028], ["O", 0.1754, 0.312, 0.241], ["Mg", 0.3026, 0.92, 0.0836], ["O", 0.7322, 0.6312, 0.0213], ["O", 0.8116, 0.974, 0.7507], ["Hf", 0.1199, 0.1545, 0.1824], ["O", 0.2747, 0.4666, 0.4492], ["O", 0.1979, 0.4628, 0.0347], ["O", 0.0284, 0.2648, 0.4916], ["O", 0.1451, 0.109, 0.6958], ["O", 0.1459, 0.6173, 0.3038], ["N", 0.3904, 0.9876, 0.544]]}, "structure_after_r2scan": {"lattice_angstrom": [[11.078, 0.009, 0.003], [0.009, 11.082, -0.073], [0.003, -0.073, 11.647]], "sites_fractional": [["O", 0.3961, 0.2964, 0.9845], ["Hf", 0.1885, 0.6158, 0.1296], ["Hf", 0.2108, 0.13, 0.9183], ["O", 0.9634, 0.992, 0.5524], ["Hf", 0.283, 0.9762, 0.3946], ["O", 0.7649, 0.4445, 0.5871], ["O", 0.1341, 0.2864, 0.8365], ["Hf", 0.731, 0.4668, 0.0995], ["O", 0.8337, 0.1691, 0.904], ["O", 0.6558, 0.6295, 0.3978], ["Hf", 0.3184, 0.1351, 0.6332], ["O", 0.7889, 0.2749, 0.3872], ["N", 0.7414, 0.2769, 0.1279], ["O", 0.6122, 0.7021, 0.6621], ["Mg", 0.3228, 0.371, 0.1304], ["Hf", 0.1173, 0.8307, 0.8957], ["O", 0.1257, 0.0121, 0.2948], ["O", 0.2344, 0.3086, 0.606], ["Hf", 0.7595, 0.1516, 0.2586], ["O", 0.6002, 0.3933, 0.9946], ["O", 0.4857, 0.9041, 0.0291], ["Hf", 0.5631, 0.2262, 0.0666], ["O", 0.5856, 0.1095, 0.3811], ["O", 0.4573, 0.2671, 0.2098], ["O", 0.9312, 0.1346, 0.1795], ["O", 0.3585, 0.543, 0.1843], ["O", 0.6889, 0.8962, 0.5535], ["O", 0.6166, 0.2932, 0.7806], ["O", 0.4465, 0.7932, 0.8318], ["O", 0.6255, 0.0733, 0.1587], ["Hf", 0.0661, 0.2809, 0.6761], ["Hf", 0.9056, 0.6471, 0.9552], ["Hf", 0.5684, 0.7312, 0.971], ["O", 0.2751, 0.9447, 0.9137], ["O", 0.5829, 0.1081, 0.9285], ["O", 0.9005, 0.532, 0.442], ["O", 0.8571, 0.7367, 0.583], ["Hf", 0.1522, 0.4669, 0.8696], ["O", 0.2554, 0.0914, 0.0884], ["Hf", 0.9123, 0.5615, 0.6214], ["O", 0.3786, 0.9387, 0.2528], ["O", 0.8893, 0.4369, 0.9963], ["O", 0.3954, 0.704, 0.3791], ["O", 0.3278, 0.6367, 0.6139], ["O", 0.0643, 0.0203, 0.8939], ["Hf", 0.1845, 0.3154, 0.4228], ["Hf", 0.9006, 0.2553, 0.0299], ["O", 0.9556, 0.814, 0.9667], ["Mg", 0.9666, 0.9457, 0.307], ["Hf", 0.8714, 0.1538, 0.5107], ["Hf", 0.5673, 0.0293, 0.5484], ["O", 0.075, 0.6362, 0.549], ["Hf", 0.546, 0.9185, 0.1993], ["Hf", 0.2483, 0.6513, 0.4582], ["N", 0.0637, 0.845, 0.7237], ["Hf", 0.9896, 0.0142, 0.7364], ["O", 0.0867, 0.6355, 0.891], ["O", 0.8498, 0.6468, 0.7814], ["Hf", 0.7474, 0.8011, 0.7228], ["Mg", 0.3252, 0.4565, 0.6222], ["N", 0.2938, 0.1716, 0.4094], ["N", 0.3572, 0.1288, 0.8011], ["O", 0.6136, 0.4754, 0.2359], ["O", 0.0284, 0.4571, 0.715], ["Hf", 0.7379, 0.4599, 0.3848], ["Hf", 0.706, 0.1266, 0.7921], ["O", 0.8392, 0.4997, 0.2406], ["O", 0.4956, 0.4599, 0.68], ["Hf", 0.7467, 0.7812, 0.4307], ["O", 0.3109, 0.4758, 0.802], ["O", 0.9123, 0.1885, 0.6864], ["Hf", 0.6168, 0.3429, 0.6118], ["Hf", 0.4991, 0.6129, 0.2709], ["O", 0.5136, 0.5786, 0.8853], ["Hf", 0.4693, 0.2417, 0.38], ["Hf", 0.463, 0.6515, 0.726], ["Hf", 0.4817, 0.3959, 0.8626], ["O", 0.545, 0.7309, 0.1526], ["O", 0.2176, 0.7714, 0.0587], ["O", 0.0034, 0.6302, 0.1237], ["O", 0.5693, 0.3826, 0.4428], ["Hf", 0.0294, 0.8167, 0.5533], ["O", 0.1853, 0.8337, 0.4598], ["O", 0.6632, 0.8716, 0.3117], ["Hf", 0.4573, 0.9827, 0.8595], ["O", 0.844, 0.0462, 0.3735], ["N", 0.9195, 0.7832, 0.3608], ["O", 0.0812, 0.2265, 0.0336], ["O", 0.4789, 0.2143, 0.5718], ["Hf", 0.9665, 0.6207, 0.2988], ["O", 0.5735, 0.0071, 0.7255], ["O", 0.6832, 0.8191, 0.8832], ["O", 0.7061, 0.1652, 0.5992], ["O", 0.1708, 0.3166, 0.2487], ["Mg", 0.3076, 0.9197, 0.0836], ["O", 0.7304, 0.6324, 0.021], ["O", 0.8116, 0.9739, 0.7527], ["Hf", 0.1212, 0.1561, 0.1861], ["O", 0.2829, 0.4637, 0.4489], ["O", 0.1982, 0.4649, 0.0333], ["O", 0.0228, 0.2654, 0.4944], ["O", 0.14, 0.1077, 0.6748], ["O", 0.1482, 0.6163, 0.3033], ["N", 0.3887, 0.9853, 0.5416]]}, "run_times": ["r²SCAN and HSE06 on the channel's crystal in our DFT code (8 atoms): 8 s on 16 vCPUs (Intel Xeon).", "melt, quench and vibrations of the glass with PET-MAD, 6 runs (104 atoms): 2,683 to 4,597 s each on 4 vCPUs (AMD EPYC).", "r²SCAN relaxation of the glass in our DFT code, 6 runs (104 atoms): 285 to 1,896 s each on 16 vCPUs (Intel Xeon).", "levels of the glass in our DFT code, once with HSE06 and twice with dielectric-dependent PBE0, 6 runs (104 atoms): 720 to 945 s each on 16 vCPUs (Intel Xeon).", "melt and quench of the insulator on the channel with PET-MAD, 10 runs (275 atoms): 876 to 2,430 s each on 16 vCPUs (AMD EPYC, Intel Xeon).", "r²SCAN relaxation of the stack in our DFT code, 10 runs (371 atoms): 260 to 556 s each on 16 vCPUs (Intel Xeon)."]}